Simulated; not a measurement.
{"reaction": "[Zr(C₂H₅NO₂)(OH)₂(H₂O)₄]²⁺ + C₂H₅NO₂ ⇌ [Zr(C₂H₄NO₂)(C₂H₅NO₂)(OH)(H₂O)₃]²⁺ + 2 H₂O", "what": "Exchange of hydroxide, oxide or water for C₂H₅NO₂, to give Zr(IV) with 2 × glycinate, at a net charge of +2", "ligand": {"name": "glycinate", "as_a_neutral_molecule": "C₂H₅NO₂", "SMILES_without_its_movable_protons,_and_with_its_donors_numbered": "[NH2:1]CC([O-:2])=[O:3]"}, "about": "An equilibrium in water at 25 °C and infinite dilution, of the sort that decides what wet etches, cleans and polishes dissolve and keep in solution. A complex here has one central atom, and is given in its lowest form found, with whatever number of bound waters that has. Ions and ligands are crossed to fill series, so many of these species would really precipitate, polymerise or react further, or form too slowly to be seen, and none of that is considered.", "series": ["Exchange of hydroxide, oxide or water for C₂H₅NO₂, to give M(IV) with 2 × glycinate, at a net charge of +2", "Exchange of hydroxide, oxide or water for L, with a charge of 0, to give Zr(IV) with 2 × L, at a net charge of +2", "Exchange of hydroxide, oxide or water for C₂H₅NO₂, to give Zr(IV) with n × glycinate, at a net charge of +2", "Exchange of hydroxide, oxide or water for C₂H₅NO₂, to give Zr(IV) with 2 × glycinate, at a net charge of q"], "method": {"solvent": "There are two models of the water, both inside a continuum. The fuller one gives each solute 12 explicit outer waters, beyond any that are bound to its centre. The other has no outer waters. The continuum has no hydrogen bonds, and hydrates small or highly charged ions too weakly, so without outer waters a reaction that neutralises charge is often too favourable by many powers of ten.", "structures": "The learned potential OrbMol-v2, with a cheap continuum and corrections from DFT, searched the number of bound waters, the donors, the protons' places, the shape and the conformation. The lowest forms were then relaxed in B3LYP-D4 by PySCF, in C-PCM water with SMD's radii, with def2-SVP on H to F, def2-TZVP on heavier atoms (less the main groups' f functions), and diffuse functions on N, chalcogens and halogens. They were ranked by their free energy in ωB97M-V, the main method, less 8 kJ/mol for each bound water, which is our estimate of its gain from outer waters. The lowest was given outer waters, as were any close second and any likely form with one or two more bound waters, which may last only among outer ones. The lowest of those was then taken, by that method and the potential's vibrations, or by DFT's own where those were in doubt. It's used in every method. The model with no outer waters uses the form from which that cluster was begun, which needn't be its own lowest. Except under its clusters, a species is described below as it is with no outer waters.", "outer_waters": "The learned potential searched about 250 arrangements of the outer waters on that form, and B3LYP-D4 relaxed the whole of the likeliest cluster in which the solute keeps its protons and ligands. Its vibrations are from one-sided differences of DFT's forces, less the potential's estimate of their anharmonic error. A solute X has the chemical potential of X(H₂O)₁₂, less that of (H₂O)₁₂ at a twelfth of the liquid's concentration. One minimum so stands for the liquid's many arrangements. Bound waters may come off as it relaxes, which leaves more than 12 outer ones, and those further ones are subtracted at water's own chemical potential. The solute's conformation isn't searched again among the waters, so it may keep an inner hydrogen bond that they would really open. A free ligand, or an ion with only water's ligands, usually has the mean of two or three independent searches. Any CCSD(T) value with outer waters is ωB97M-V's, plus what CCSD(T) changes in the reaction without them, in which each proton is for this counted as H₃O⁺ less H₂O. There is none if a species has another form among the waters.", "free_energies": "All methods share the terms for nuclear motion: a rigid rotor with B3LYP-D4's unscaled harmonic vibrations, from differences of its forces, with Grimme's free-rotor entropy for modes under about 100 cm⁻¹. Small imaginary wavenumbers, which waters' nearly free turns often give, count as real. The terms include the spin's multiplicity and the symmetry number, which for a complex and its clusters is that of its donors on the nearest ideal polyhedron, halved if it's chiral and its ligand isn't. A linear complex has the whole molecule's, if that is larger. Other forms, conformers and orbital degeneracy aren't counted. Solutes are at 1 mol/L, and water is the pure liquid.", "stand_ins": "So it searched again, with a closed-shell element standing in for the centre, for the outer waters of [Zr(C₂H₅NO₂)(OH)₂(H₂O)₄]²⁺, and for the outer waters of [Zr(C₂H₄NO₂)(C₂H₅NO₂)(OH)(H₂O)₃]²⁺. DFT relaxed both results with the real element, and the second was taken if it was clearly lower or a new form.", "energies": "Final energies are single points by PySCF, in the def2-TZVPD basis with density fitting, in SMD's continuum of water at 25 °C, with SMD18's radii for Br and I and at least 2 Å for each metal. Elements past Kr have def2's scalar-relativistic core potentials, and there is no other relativity, no spin–orbit coupling and no counterpoise correction. The second continuum is C-PCM, with 1.2 times the van der Waals radii (1.32 Å for H, and at least 2.4 Å for metals) and no surface tensions. The values in a vacuum are on the same structures. There most ions with two or more negative charges don't bind their last electrons, which only the basis holds in. ", "water": "With outer waters, a water molecule's chemical potential is the step from (H₂O)₁₂ to (H₂O)₁₃, by the means of about 16 searches of each. Without them, it's that of one molecule in the continuum, at 55.34 mol/L.", "properties": "Charges, spins and Wiberg's bond orders are of ωB97M-V's orbitals in SMD, in intrinsic atomic orbitals that are built on the free atoms' Hartree–Fock orbitals. The frontier levels are that calculation's too, where the lowest empty one is often a diffuse state, and the dipole is about the centre of mass.", "tests": "Of 464 species that were searched again with twice the starts, 13 came out over 14 kJ/mol lower with outer waters, which is 2.5 powers of ten in a constant, and 13 as much higher. The largest fall was 25 kJ/mol. Of 925 searches of outer waters on ions that had several, 1 ended over 25 kJ/mol above their middle one, or the lower of two. Such a stray is left out, but wouldn't be noticed in a complex with a ligand, which nearly always has only one. In 189 reactions with no outer waters, ωB97M-V/def2-QZVPPD was 2.9 kJ/mol from the main method on average (4.2% of their free energies' mean size). In 189 reactions with no outer waters, ωB97M-V by Psi4 was 0.9 kJ/mol from the main method on average (1.3% of their free energies' mean size).", "runs": "The runs below include those on rival forms, whose warnings needn't apply to the forms that are used."}, "results": [{"model": "with 12 outer waters", "equation": "[Zr(C₂H₅NO₂)(OH)₂(H₂O)₄]²⁺ + C₂H₅NO₂ ⇌ [Zr(C₂H₄NO₂)(C₂H₅NO₂)(OH)(H₂O)₃]²⁺ + 2 H₂O", "known_error": "We found too few measured constants of this sort to check it. As a rough guide, this is the check of our binding constants. Against 553 binding constants that were measured, or follow from measured constants, ωB97M-V's values with 12 outer waters were 2.5 powers of ten off on average (50% of their mean size), with a mean error of +1.8.", "scatter": "Independent searches of one solute's outer waters scatter by about 6 kJ/mol, which here is a standard deviation of about 1.5 in the value.", "log₁₀ K of exchange": {"ωB97M-V": 4.4, "PBE0-D3(BJ)": 6.6, "r²SCAN-D4": 3.7}, "agreement": "The 3 methods agree in sign, and span 2.9, or 66% of ωB97M-V's value. They share the structures and the model of the water, whose errors aren't in that spread."}, {"model": "with no outer waters", "equation": "[Zr(C₂H₅NO₂)(OH)₂(H₂O)₄]²⁺ + C₂H₅NO₂ ⇌ [Zr(C₂H₄NO₂)(C₂H₅NO₂)(OH)(H₂O)₃]²⁺ + 2 H₂O", "known_error": "We found too few measured constants of this sort to check it. As a rough guide, this is the check of our binding constants. Against 553 binding constants that were measured, or follow from measured constants, ωB97M-V's values with no outer waters were 9.3 powers of ten off on average (185% of their mean size), with a mean error of +9.3.", "log₁₀ K of exchange": {"ωB97M-V": 4.7, "PBE0-D3(BJ)": 6.8, "r²SCAN-D4": 3.6, "LC-ωPBE-D3(BJ)": 6.5}, "agreement": "The 4 methods agree in sign, and span 3.2, or 68% of ωB97M-V's value. They share the structures and the model of the water, whose errors aren't in that spread.", "in_another_continuum": {"ωB97M-V in C-PCM": 6.5}}], "free_energy's_parts_kJ_per_mol": {"ωB97M-V energy in a vacuum": -66.9, "ωB97M-V SMD solvation": 50.7, "B3LYP-D4 nuclear motion, with spin and symmetry": -10.6, "total with no outer waters": -26.8, "ωB97M-V change to the model with outer waters": 1.9, "total with 12 outer waters": -25.0}, "species": [{"species": "[Zr(C₂H₅NO₂)(OH)₂(H₂O)₄]²⁺", "spin": "singlet", "coordination_number": 8, "shape": "distorted dodecahedral", "bonds_to_the_centre": [{"donor": "carboxyl O of C₂H₅NO₂", "B3LYP-D4_lengths_Å": [2.284, 2.442], "ωB97M-V_bond_orders": [0.34, 0.24]}, {"donor": "OH", "B3LYP-D4_lengths_Å": [1.996, 2.009], "ωB97M-V_bond_orders": [0.88, 0.85]}, {"donor": "H₂O", "B3LYP-D4_lengths_Å": [2.313, 2.314, 2.317, 2.37], "ωB97M-V_bond_orders": [0.32, 0.33, 0.33, 0.29]}], "ωB97M-V_charges_e": {"Zr": 1.75, "C₂H₅NO₂": 0.39, "H₂O, on average": 0.19, "OH, on average": -0.45}, "the_ligands'_movable_protons_are_on": {"amine N": 1}, "most_positive_proton": {"on": "O", "ωB97M-V_charge_e": 0.44, "B3LYP-D4_bond_length_Å": 0.971}, "ωB97M-V_levels_eV": {"highest filled": -10.902, "lowest empty": 0.426}, "ωB97M-V_dipole_D": 17.92, "ωB97M-V_SMD_solvation_energy_kJ_per_mol": -906.3, "B3LYP-D4_zero_point_energy_kJ_per_mol": 546.8, "symmetry_number": 0.5, "searched": {"relaxations by the learned potential": 352, "constitutions ranked by DFT": 64, "forms that DFT began to relax": 12}, "other_forms": [{"form": "[Zr(C₂H₅NO₂)(OH)₂(H₂O)₅]²⁺", "spin": "singlet", "shape": "dodecahedral", "donors": {"carboxyl O of C₂H₅NO₂": 1, "OH": 2, "H₂O": 5}, "the_ligands'_movable_protons_are_on": {"amine N": 1}, "free_energy_above_it_with_no_outer_waters_kJ_per_mol": {"ωB97M-V": 17.2, "PBE0-D3(BJ)": 14.0, "r²SCAN-D4": 14.7, "LC-ωPBE-D3(BJ)": 18.6}}, {"form": "[Zr(C₂H₅NO₂)(OH)₂(H₂O)₃]²⁺", "spin": "singlet", "shape": "octahedral", "donors": {"carboxyl O of C₂H₅NO₂": 1, "H₂O": 3, "OH": 2}, "the_ligands'_movable_protons_are_on": {"amine N": 1}, "free_energy_above_it_with_no_outer_waters_kJ_per_mol": {"ωB97M-V": 5.6, "PBE0-D3(BJ)": -9.9, "r²SCAN-D4": 7.0, "LC-ωPBE-D3(BJ)": -6.4}}], "forms_compared_with_outer_waters": {"about": "Each is from its own search, and as DFT left it. Their free energies are by ωB97M-V and the learned potential's vibrations, and are unsure by about 10 kJ/mol. ", "forms": [{"form": "[Zr(C₂H₅NO₂)(OH)₂(H₂O)₄]²⁺", "spin": "singlet", "shape": "dodecahedral", "donors": {"carboxyl O of C₂H₅NO₂": 2, "H₂O": 4, "OH": 2}, "the_ligands'_movable_protons_are_on": {"amine N": 1}, "free_energy_kJ_per_mol": 0}, {"form": "[Zr(C₂H₅NO₂)(OH)₂(H₂O)₅]²⁺", "spin": "singlet", "shape": "dodecahedral", "donors": {"carboxyl O of C₂H₅NO₂": 1, "OH": 2, "H₂O": 5}, "the_ligands'_movable_protons_are_on": {"amine N": 1}, "free_energy_kJ_per_mol": 4}]}, "its_clusters_with_outer_waters": [{"hydrogen_bonds_given_to_the_outer_waters": 12, "hydrogen_bonds_taken_from_them": 4, "ωB97M-V_charge_on_them_e": 0.52, "B3LYP-D4_bonds_to_the_centre_Å": {"carboxyl O of C₂H₅NO₂": [2.356, 2.417], "OH": [1.995, 2.046], "H₂O": [2.297, 2.306, 2.32, 2.333]}, "ωB97M-V_chemical_potential_less_that_with_no_outer_waters_kJ_per_mol": -36.5}]}, {"species": "C₂H₅NO₂", "spin": "singlet", "the_ligands'_movable_protons_are_on": {"amine N": 1}, "most_positive_proton": {"on": "N", "ωB97M-V_charge_e": 0.39, "B3LYP-D4_bond_length_Å": 1.029}, "ωB97M-V_most_negative_donor's_charge_e": -0.76, "ωB97M-V_levels_eV": {"highest filled": -9.966, "lowest empty": 1.012}, "ωB97M-V_dipole_D": 15.44, "ωB97M-V_SMD_solvation_energy_kJ_per_mol": -195.6, "B3LYP-D4_zero_point_energy_kJ_per_mol": 213.5, "symmetry_number": 1, "searched": {"relaxations by the learned potential": 264, "constitutions ranked by DFT": 4, "forms that DFT began to relax": 11}, "its_clusters_with_outer_waters": [{"hydrogen_bonds_given_to_the_outer_waters": 3, "hydrogen_bonds_taken_from_them": 3, "ωB97M-V_charge_on_them_e": -0.06, "ωB97M-V_chemical_potential_less_that_with_no_outer_waters_kJ_per_mol": -8.4}, {"hydrogen_bonds_given_to_the_outer_waters": 2, "hydrogen_bonds_taken_from_them": 3, "ωB97M-V_charge_on_them_e": -0.11, "ωB97M-V_chemical_potential_less_that_with_no_outer_waters_kJ_per_mol": -5.4}, {"hydrogen_bonds_given_to_the_outer_waters": 3, "hydrogen_bonds_taken_from_them": 5, "ωB97M-V_charge_on_them_e": -0.12, "ωB97M-V_chemical_potential_less_that_with_no_outer_waters_kJ_per_mol": -6.4}]}, {"species": "[Zr(C₂H₄NO₂)(C₂H₅NO₂)(OH)(H₂O)₃]²⁺", "spin": "singlet", "coordination_number": 7, "shape": "pentagonal bipyramidal", "opposite_each_other": ["OH and carboxyl O of C₂H₅NO₂"], "bonds_to_the_centre": [{"donor": "carboxyl O of C₂H₄NO₂", "B3LYP-D4_lengths_Å": [2.12], "ωB97M-V_bond_orders": [0.56]}, {"donor": "carboxyl O of C₂H₅NO₂", "B3LYP-D4_lengths_Å": [2.171], "ωB97M-V_bond_orders": [0.43]}, {"donor": "amine N of C₂H₄NO₂", "B3LYP-D4_lengths_Å": [2.35], "ωB97M-V_bond_orders": [0.41]}, {"donor": "OH", "B3LYP-D4_lengths_Å": [1.93], "ωB97M-V_bond_orders": [1.08]}, {"donor": "H₂O", "B3LYP-D4_lengths_Å": [2.258, 2.291, 2.322], "ωB97M-V_bond_orders": [0.39, 0.34, 0.33]}], "ωB97M-V_charges_e": {"Zr": 1.76, "C₂H₄NO₂": -0.36, "C₂H₅NO₂": 0.39, "H₂O, on average": 0.18, "OH": -0.33}, "the_ligands'_movable_protons_are_on": {"amine N": 1}, "most_positive_proton": {"on": "O", "ωB97M-V_charge_e": 0.447, "B3LYP-D4_bond_length_Å": 0.972}, "ωB97M-V_levels_eV": {"highest filled": -10.568, "lowest empty": 0.445}, "ωB97M-V_dipole_D": 29.15, "ωB97M-V_SMD_solvation_energy_kJ_per_mol": -989.7, "B3LYP-D4_zero_point_energy_kJ_per_mol": 634.7, "symmetry_number": 0.5, "searched": {"relaxations by the learned potential": 264, "constitutions ranked by DFT": 32, "forms that DFT began to relax": 9}, "other_forms": [{"form": "[Zr(C₂H₅NO₂)₂(OH)₂(H₂O)₂]²⁺", "spin": "singlet", "shape": "pentagonal bipyramidal", "donors": {"carboxyl O of C₂H₅NO₂": 3, "H₂O": 2, "OH": 2}, "the_ligands'_movable_protons_are_on": {"amine N": 2}, "free_energy_above_it_with_no_outer_waters_kJ_per_mol": {"ωB97M-V": -3.1, "PBE0-D3(BJ)": 0.9, "r²SCAN-D4": -7.3, "LC-ωPBE-D3(BJ)": 1.2}}, {"form": "[Zr(C₂H₅NO₂)₂(OH)₂(H₂O)₃]²⁺", "spin": "singlet", "shape": "pentagonal bipyramidal", "donors": {"carboxyl O of C₂H₅NO₂": 2, "OH": 2, "H₂O": 3}, "the_ligands'_movable_protons_are_on": {"amine N": 2}, "free_energy_above_it_with_no_outer_waters_kJ_per_mol": {"ωB97M-V": 28.3, "PBE0-D3(BJ)": 28.8, "r²SCAN-D4": 21.0, "LC-ωPBE-D3(BJ)": 33.8}}], "B3LYP-D4_harmonic_wavenumbers_cm⁻¹": "23 40 44 57 72 77 91 103 110 116 141 147 153 174 191 202 219 226 230 238 258 277 294 317 329 349 369 378 421 434 448 473 513 528 586 589 591 623 625 650 671 696 723 888 894 934 945 977 1042 1076 1105 1106 1108 1170 1313 1321 1332 1361 1372 1398 1421 1453 1499 1570 1577 1581 1582 1588 1620 1647 1690 3080 3107 3120 3140 3174 3409 3469 3490 3493 3540 3735 3736 3765 3810 3812 3858", "B3LYP-D4_atoms_Å": "Zr 0.000 0.000 0.000; N -1.235 0.735 -1.859; C -2.518 0.033 -2.036; C -2.479 -1.303 -1.311; O -1.483 -1.437 -0.481; O -3.339 -2.161 -1.487; H -1.382 1.746 -1.821; H -0.630 0.573 -2.671; H -2.770 -0.120 -3.095; H -3.325 0.625 -1.579; N 2.902 -0.213 -3.716; C 3.321 -1.306 -2.803; C 2.453 -1.377 -1.560; O 1.490 -0.533 -1.486; O 2.719 -2.235 -0.705; H 2.967 0.710 -3.264; H 3.498 -0.190 -4.556; H 4.366 -1.137 -2.512; H 3.258 -2.258 -3.348; O 0.661 -1.942 0.944; O -1.027 0.934 1.340; O 0.855 2.056 -0.538; O 1.877 0.370 1.315; H 1.927 -0.330 -4.028; H 0.004 -2.647 0.817; H 1.489 -2.236 0.458; H -1.201 1.624 1.992; H 0.302 2.848 -0.432; H 1.352 2.168 -1.366; H 2.594 -0.286 1.332; H 2.301 1.227 1.140", "forms_compared_with_outer_waters": {"about": "Each is from its own search, and as DFT left it. Their free energies are by ωB97M-V and the learned potential's vibrations, and are unsure by about 10 kJ/mol. ", "forms": [{"form": "[Zr(C₂H₄NO₂)(C₂H₅NO₂)(OH)(H₂O)₃]²⁺", "spin": "singlet", "shape": "pentagonal bipyramidal", "donors": {"amine N of C₂H₄NO₂": 1, "carboxyl O of C₂H₄NO₂": 1, "carboxyl O of C₂H₅NO₂": 1, "H₂O": 3, "OH": 1}, "the_ligands'_movable_protons_are_on": {"amine N": 1}, "free_energy_kJ_per_mol": 0}, {"form": "[Zr(C₂H₅NO₂)₂(OH)₂(H₂O)₂]²⁺", "spin": "singlet", "shape": "pentagonal bipyramidal", "donors": {"carboxyl O of C₂H₅NO₂": 3, "H₂O": 2, "OH": 2}, "the_ligands'_movable_protons_are_on": {"amine N": 2}, "free_energy_kJ_per_mol": 18}, {"form": "[Zr(C₂H₅NO₂)₂(OH)₂(H₂O)₃]²⁺", "spin": "singlet", "shape": "dodecahedral", "donors": {"carboxyl O of C₂H₅NO₂": 3, "H₂O": 3, "OH": 2}, "the_ligands'_movable_protons_are_on": {"amine N": 2}, "free_energy_kJ_per_mol": 20}]}, "its_clusters_with_outer_waters": [{"hydrogen_bonds_given_to_the_outer_waters": 8, "hydrogen_bonds_taken_from_them": 5, "ωB97M-V_charge_on_them_e": 0.4, "B3LYP-D4_bonds_to_the_centre_Å": {"carboxyl O of C₂H₄NO₂": [2.167], "carboxyl O of C₂H₅NO₂": [2.172], "amine N of C₂H₄NO₂": [2.356], "OH": [1.945], "H₂O": [2.201, 2.258, 2.292]}, "ωB97M-V_chemical_potential_less_that_with_no_outer_waters_kJ_per_mol": -59.5}], "the_first_cluster's_B3LYP-D4_atoms_Å": "Zr 0.000 0.000 0.000; N -1.207 0.989 -1.765; C -2.640 0.661 -1.732; C -2.811 -0.711 -1.107; O -1.759 -1.163 -0.499; O -3.871 -1.340 -1.180; H -1.063 2.000 -1.777; H -0.797 0.617 -2.636; H -3.106 0.678 -2.729; H -3.173 1.385 -1.097; N 2.481 -0.283 -3.933; C 2.886 -1.487 -3.178; C 2.166 -1.570 -1.847; O 1.342 -0.640 -1.584; O 2.414 -2.536 -1.092; H 2.703 0.577 -3.383; H 2.977 -0.233 -4.830; H 3.970 -1.462 -2.998; H 2.654 -2.385 -3.768; O 0.405 -2.056 0.674; O -0.905 0.860 1.491; O 0.976 1.984 -0.459; O 1.922 0.044 1.248; H 1.448 -0.307 -4.124; H -0.236 -2.825 0.588; H 1.234 -2.375 0.239; H -0.879 1.477 2.233; H 1.305 2.438 0.361; H 1.740 1.963 -1.097; H 2.152 -0.765 1.789; H 2.761 0.267 0.765; O -3.532 -3.919 -0.133; H -3.900 -4.528 -0.791; H -3.667 -3.019 -0.514; O 1.785 2.802 1.983; H 1.946 1.848 2.124; H 2.655 3.220 2.070; O 4.301 0.438 0.008; H 4.599 -0.501 0.102; H 4.925 0.965 0.529; O 1.087 -4.344 2.644; H 1.491 -5.223 2.704; H 0.386 -4.433 1.967; O -0.286 -0.587 -4.176; H -0.502 -1.452 -3.738; H -0.740 -0.603 -5.032; O 3.129 1.762 -2.076; H 3.621 2.564 -2.310; H 3.683 1.286 -1.409; O 1.534 -7.023 -3.055; H 1.866 -6.850 -3.951; H 2.246 -7.524 -2.626; O 4.676 -2.239 0.435; H 5.470 -2.767 0.263; H 4.000 -2.539 -0.211; O -0.950 -2.837 -2.784; H -0.324 -3.560 -2.545; H -1.162 -2.425 -1.928; O 2.830 -2.104 2.592; H 3.552 -2.294 1.957; H 2.238 -2.889 2.560; O 0.732 -4.748 -1.731; H 1.075 -5.549 -2.194; H 1.500 -4.178 -1.538; O -0.884 -4.323 0.482; H -1.837 -4.224 0.233; H -0.409 -4.623 -0.326"}], "run_times": ["a search by a learned potential (OrbMol-v2, with a cheap continuum), with single points and forces by B3LYP-D4 in C-PCM water in PySCF, 2 runs (30 atoms): 1,170 to 1,498 s each on 8 vCPUs (Intel Xeon).", "relaxation of the likeliest forms by B3LYP-D4 in C-PCM water, in PySCF, 2 runs (30 to 37 atoms): 1,046 to 1,757 s each on 16 vCPUs (Intel Xeon).", "relaxation of the likeliest forms by B3LYP-D4 in C-PCM water, in PySCF (27 atoms): 508 s on 8 vCPUs (AMD EPYC).", "a search by a learned potential (OrbMol-v2, with a cheap continuum), with single points by B3LYP-D4 in C-PCM water in PySCF, 3 runs (3 to 10 atoms): 18 to 89 s each on 8 vCPUs (AMD EPYC, Intel Xeon).", "relaxation of the likeliest forms by B3LYP-D4 in C-PCM water, in PySCF, 3 runs (3 to 10 atoms): 17 to 198 s each on 4 vCPUs (AMD EPYC).", "vibrations by B3LYP-D4 in C-PCM water, in PySCF, 2 runs (3 to 10 atoms): 5 to 87 s each on 4 vCPUs (AMD EPYC).", "def2-TZVPD single points in PySCF, in four functionals in SMD water, and in ωB97M-V also in C-PCM and a vacuum, 8 runs (3 to 27 atoms): 11 to 1,324 s each on 4 vCPUs (AMD EPYC, Intel Xeon).", "def2-TZVPD single points in PySCF, in four functionals in SMD water, and in ωB97M-V also in C-PCM and a vacuum, 5 runs (30 to 34 atoms): 788 to 1,431 s each on 8 vCPUs (AMD EPYC, Intel Xeon).", "vibrations by B3LYP-D4 in C-PCM water, in PySCF, 5 runs (24 to 31 atoms): 744 to 1,757 s each on 16 vCPUs (AMD EPYC, Intel Xeon).", "a search of outer waters by a learned potential (OrbMol-v2, with a cheap continuum), 8 runs (46 to 70 atoms): 730 to 1,748 s each on 32 vCPUs (AMD EPYC).", "relaxation with outer waters by B3LYP-D4 in C-PCM water, in PySCF, 10 runs (63 to 70 atoms): 700 to 2,848 s each on 32 vCPUs (AMD EPYC, Intel Xeon).", "a search of outer waters by a learned potential (OrbMol-v2, with a cheap continuum), with a closed-shell stand-in for the centre, 5 runs (63 to 70 atoms): 1,992 to 2,581 s each on 32 vCPUs (AMD EPYC).", "def2-TZVPD single points in PySCF, in three functionals in SMD water, 4 runs (63 to 67 atoms): 1,177 to 1,937 s each on 32 vCPUs (AMD EPYC).", "vibrations with outer waters by B3LYP-D4 in C-PCM water, in PySCF, 10 runs (46 to 67 atoms): 1,447 to 4,294 s each on 32 vCPUs (AMD EPYC, Intel Xeon).", "relaxation with outer waters by B3LYP-D4 in C-PCM water, in PySCF, 3 runs (46 atoms): 357 to 733 s each on 16 vCPUs (AMD EPYC).", "def2-TZVPD single points in PySCF, in three functionals in SMD water, 3 runs (46 atoms): 569 to 579 s each on 16 vCPUs (AMD EPYC).", "a search by a learned potential (OrbMol-v2, with a cheap continuum), with single points and forces by B3LYP-D4 in C-PCM water in PySCF (37 atoms): 2,116 s on 16 vCPUs (AMD EPYC).", "vibrations by B3LYP-D4 in C-PCM water, in PySCF (34 atoms): 1,580 s on 32 vCPUs (Intel Xeon).", "a search for forms with more bound waters by a learned potential (OrbMol-v2, with a cheap continuum), with single points by B3LYP-D4 in C-PCM water in PySCF (34 atoms): 181 s on 8 vCPUs (AMD EPYC).", "def2-TZVPD single points in PySCF, in three functionals in SMD water (70 atoms): 1,118 s on 60 vCPUs (Intel Xeon)."]}